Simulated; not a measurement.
{"formula": "Y3AuC", "space_group": "Pnma", "property": "Bader charges", "method": {"name": "r²SCAN, with Bader's analysis of the density", "program": "our DFT code", "known_error": "In our tests on over 100 crystals, our DFT code's and VASP's mean charges of an element differed by 0.01 e in the median, and by about 0.3 e at most, in perchlorates, where our DFT code's match a calculation with all the electrons."}, "notes": ["Sites are numbered by element in the order of the structure's list, and are given only where an element's atoms differ by 0.05 e or more.", "A Bader charge is not an oxidation state: in a salt it's usually smaller, and in an alloy it also counts how the atoms share the space.", "Our own script averages the atoms' charges, and gives any maximum of the density on a bond between two like atoms of a non-metal or metalloid to those atoms.", "Electrons between the atoms, as in an electride, count as an atom's unless the density has a maximum there.", "The values leave out spin–orbit coupling.", "The remaining notes are on the crystal's structure and ground state.", "r²SCAN can give a metal moments that are too large, or that the real one lacks, and can choose the wrong order."], "structure": {"cell": {"a": 8.877, "b": 3.678, "c": 13.958}, "sites": [["Y", "4c", 0.0012, 0.25, 0.1019], ["Y", "4c", 0.1813, 0.25, 0.5317], ["Y", "4c", 0.3076, 0.25, 0.8079], ["Au", "4c", 0.4114, 0.25, 0.1887], ["C", "4c", 0.1676, 0.25, 0.9552]], "relaxed_in": "r²SCAN", "starting_structure": "a calculated one from the Alexandria database"}, "values": {"mean_charges_e": {"Y": 1.56, "Au": -2.29, "C": -2.38}, "charges_of_unlike_sites_e": {"Y1": 1.56, "Y2": 1.47, "Y3": 1.64}, "mean_basin_volumes_Å3": {"Y": 17.9, "Au": 39.2, "C": 20.9}}, "ground_state": {"method": "r²SCAN", "program": "our DFT code", "energy_above_hull_meV_per_atom": 21, "magnetic_order": "ferromagnetic", "kind_of_order_is_decided_in_this_method": false}, "notes_on_the_results": {"notes": ["The remaining notes are on the crystal's structure and ground state.", "The crystal lies 21 meV per atom above another structure of this formula, one built by analogy with a form of Sc₃AuC, in space group Pnma too but with its atoms arranged differently."]}, "run_times": {"this_property": ["Our DFT code, r²SCAN single point with Bader charges (20 atoms, 198 k-points, spin-polarised): 1.7 min on 16 vCPUs (Intel Xeon)."]}}